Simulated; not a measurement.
{"series": "Sc(MeCp)* + H* → Sc* + MeCpH* (MeCpH is 1-methylcyclopentadiene, C6H8) (MeCp is methylcyclopentadienyl, C6H7), on the clean faces of conductors", "what_changes": "the face", "about": "These values are gathered from the members' own records, and the series may have further members that aren't given here. A pair of members is compared in the methods that have both. The methods disagree on it if two put it in opposite orders, each by more than any stated margin, and it's otherwise too close to tell if one is within that margin. Signs are counted likewise. A percentage is null where the mean size is within the margin. Agreement between methods doesn't show that they're right.", "quantities": [{"quantity": "the reaction's energy, in eV", "methods_and_checks": ["Plane-wave PAW DFT. rev-vdW-DF2 made the structures and vibrations, from starts that learned potentials proposed, and r²SCAN+rVV10, optB88-vdW and RPBE are single points on those structures. optB88-vdW is close kin to rev-vdW-DF2, so their agreement shows little, and RPBE has no dispersion, so it binds large fragments too weakly. A star marks what is adsorbed. Each fragment is alone in its cell on a clean face, where a film that grows is crowded and rough. Energies are electronic, with no zero-point energy unless they say so. Against 9 binding energies of H, O and small molecules on Ru, Rh and Ir, derived from measurements, the mean absolute error was 0.33 eV (29% of the mean size) in rev-vdW-DF2, 0.49 (43%) in r²SCAN+rVV10, 0.33 (29%) in optB88-vdW and 0.29 (25%) in RPBE. In rev-vdW-DF2, all of them were too strong. RPBE's error is mostly that of NH₃ and two alkanes, which it binds too weakly or not at all. In rev-vdW-DF2, 7 differences between them of over 0.2 eV (0.61 on average) were 25% off, and 100% had the right sign. So rev-vdW-DF2 missed our pass mark (0.2 eV and 25%, with differences under 50% off and 85% right in sign). Trends between faces are barely tested. No measured case had a halogen, a precursor or a large ligand, or was on Mo or a compound. In all 26 whole reactions that were checked against tabulated enthalpies (of metal halides, carbonyls and RuO₄), all four methods put the way from the gaseous precursor to the film too far uphill, by a mean 1.6 to 1.9 eV a molecule (47% to 57% of the mean size). Their spread doesn't show this error, and how it's shared among the steps is unknown."], "members": [{"member": "Al₃Sc(111)", "rev-vdW-DF2": 2.1, "r²SCAN+rVV10": 2.34, "optB88-vdW": 2.17, "RPBE": 2.47}, {"member": "ScSi(010)", "rev-vdW-DF2": 1.76, "r²SCAN+rVV10": 2.02, "optB88-vdW": 1.77, "RPBE": 2.02}]}, {"quantity": "the barrier, as the rise from the reactants to the highest of them, the top and the products, in eV"}]}